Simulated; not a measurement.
{"series": "Crystals of M(cod)(C7H5F3) (cod is C1CC=CCCC=C1; C7H5F3 is FC(F)(F)c1ccccc1)", "what_changes": "the metal M, or the crystal's form", "about": "These values are gathered from the members' own records, and the series may have further members that aren't given here. A pair of members is compared in the methods that have both. The methods disagree on it if two put it in opposite orders, each by more than any stated margin, and it's otherwise too close to tell if one is within that margin. Signs are counted likewise. A percentage is null where the mean size is within the margin. Agreement between methods doesn't show that they're right.", "quantities": [{"quantity": "the static energy of sublimation, in kJ/mol", "methods_and_checks": ["Plane-wave PAW DFT in VASP 6.6.1, at 520 eV, without spin–orbit coupling. rev-vdW-DF2 relaxed the crystal, with its cell and in its starting symmetry unless a mode at Γ proved clearly unstable, and the free molecule. r²SCAN-D4, r²SCAN+rVV10 and, in all but the dearest crystals, PBE0-D4 are single points on those structures. The compound is taken to stay this crystal and to evaporate whole: melting, other crystal forms, the loss of a ligand and decomposition weren't calculated, so a value doesn't show that it can be sublimed. In a check against measurements, rev-vdW-DF2 met our marks for enthalpies and temperatures, but missed our mark for changes between like compounds. They're mostly halides, carbonyls, cyclopentadienyls and β-diketonates, with no amide or alkoxide. Some vibrations, single points and gases' shapes were redone after its first scores. On 69 measured crystals the enthalpy's mean error was 13% in rev-vdW-DF2, 13% in r²SCAN-D4, 19% in r²SCAN+rVV10 and 11% in PBE0-D4, with biases of +8%, +3%, +17% and +3%. Part of that is the measurements', as two of one compound differ by 13% on average, in the 39 that have several. In rev-vdW-DF2 the change between 92 like pairs was off by 14 kJ/mol (81% of its mean size), with the right sign in 40 of the 53 changes of 10 kJ/mol or more. On 29, the kelvins at which a measured pressure is reached were off by 8%, 12%, 8% and 12%, in that order of methods, and the pressures by a mean 1.0, 1.6, 1.0 and 1.7 powers of ten. For the 16 metal-organics, hypothetical packings included, log10 of the calculated pressure over the measured one averaged +1.2, +1.9, +0.1 and +2.4, and 9 M(acac)3's entropies of sublimation were 12 to 20% too high, which r²SCAN+rVV10's high enthalpies offset. Hypothetical packings were off by 24% in 25 enthalpies and 15% in 6 temperatures, in rev-vdW-DF2. The worst temperature, ZrBr4's, was off by -44%."], "members": [{"member": "Ru(cod)(C7H5F3) in P2_12_12_1, COD 4069666", "rev-vdW-DF2": 110.1, "r²SCAN-D4": 99.9, "r²SCAN+rVV10": 119.6, "PBE0-D4": 93.8}, {"member": "Os(cod)(C7H5F3) in P2_12_12_1, hypothetical, packed as its analogue in COD 4069666", "rev-vdW-DF2": 111.2, "r²SCAN-D4": 101.4, "r²SCAN+rVV10": 120.7, "PBE0-D4": 97.2}], "agreement": {"margin": 2.0, "all methods": {"on_each_member's_sign": {"agree": 2, "disagree": 0}, "on_each_pair's_order": {"agree": 0, "disagree": 0, "too_close_to_tell": 1}}, "r²SCAN-D4 against rev-vdW-DF2": {"on_each_member's_sign": {"agree": 2, "disagree": 0}, "on_each_pair's_order": {"agree": 0, "disagree": 0, "too_close_to_tell": 1}, "mean_difference": -10.0, "mean_absolute_difference_as_percent_of_the_mean_size": 9.0, "mean_absolute_difference_in_changes_between_members_as_percent_of_their_mean_size": null}, "r²SCAN+rVV10 against rev-vdW-DF2": {"on_each_member's_sign": {"agree": 2, "disagree": 0}, "on_each_pair's_order": {"agree": 0, "disagree": 0, "too_close_to_tell": 1}, "mean_difference": 9.5, "mean_absolute_difference_as_percent_of_the_mean_size": 8.6, "mean_absolute_difference_in_changes_between_members_as_percent_of_their_mean_size": null}, "PBE0-D4 against rev-vdW-DF2": {"on_each_member's_sign": {"agree": 2, "disagree": 0}, "on_each_pair's_order": {"agree": 0, "disagree": 0, "too_close_to_tell": 1}, "mean_difference": -15.1, "mean_absolute_difference_as_percent_of_the_mean_size": 13.7, "mean_absolute_difference_in_changes_between_members_as_percent_of_their_mean_size": null}}}]}